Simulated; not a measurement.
{"formula": "SrTe", "space_group": "Fm-3m", "property": "relaxed structure and ground state", "method": {"name": "HSEsol", "program": "dft", "in_general": "The crystal is relaxed with density functional theory in a plane-wave PAW code, using HSEsol, a hybrid of PBEsol with a quarter of exact exchange at short range, with spin. DFT starts from a learned potential's guess (PET-MAD or PET-OMat) where that lies near the starting structure, and from the starting structure too where the guess goes far. A few collinear magnetic orders are tried wherever a moment survives, and the relaxation keeps the starting symmetry unless such an order lowers it. All this is at 0 K, for perfectly ordered crystals, without zero-point energy, spin–orbit coupling, a Hubbard U or long-range dispersion forces. Here r²SCAN relaxes each crystal first and searches its magnetic orders. HSEsol then relaxes it again on a coarser k-mesh, and its energy is corrected to the usual mesh by the change that r²SCAN shows between the two. In HSE06, where we tested it, that leaves an error of about 2 meV per atom in an insulator, and up to 20 in a metal. Where both functionals give a crystal no moments and a gap of over 0.15 eV, and r²SCAN shows that the coarser mesh displaces its structure, that is corrected in the same way.", "caveats": ["Spin–orbit coupling, which is left out, may narrow this gap. In our tests on 257 tellurides, pooled over methods from PBE and r²SCAN to hybrids and G₀W₀, it took 0.2 eV off the gap in the median, and up to 0.6.", "HSEsol keeps HSE06's screening length, which HSE06's authors chose partly by its agreement with 13 solids' measured band gaps, and this crystal may have been among them."]}, "structure": {"cell": {"a": 6.624}, "sites": [["Sr", "4a", 0, 0, 0], ["Te", "4b", 0.5, 0.5, 0.5]], "relaxed_in": "HSEsol", "starting_structure": "a calculated one from the Materials Project", "before_relaxation": {"space_group": "Fm-3m", "cell": {"a": 6.712}, "sites": [["Sr", "4a", 0, 0, 0], ["Te", "4b", 0.5, 0.5, 0.5]]}}, "values": {"volume_Å3_per_atom": 36.34, "density_g_per_cm3": 4.92, "formation_energy_eV_per_atom": -1.968, "band_gap_eV": 2.32, "least_direct_gap_eV": 3.16, "magnetic_order": "none"}, "notes_on_the_results": {"notes": ["Relaxed SrTe: space group Fm-3m, 2 atoms in the primitive cell, 36.34 Å³ per atom, 4.92 g/cm³", "Neighbours: Sr has 6 Te at 3.31 Å [SrTe₆ octahedron]. Te has 6 Sr at 3.31 Å.", "Formation energy: −1.968 eV per atom, from fcc Sr (space group Fm-3m, ferromagnetic in the lowest state that our search found in HSEsol, unlike the real metal) and trigonal Te (space group P3_121).", "Magnetism: no moments.", "r²SCAN had relaxed the crystal to 37.70 Å³ per atom.", "Band gap (HSEsol): 2.32 eV, indirect, from Γ to X. The least direct gap is 3.16 eV, at X. Spin–orbit coupling, which is left out, may narrow this gap. In our tests on 257 tellurides, pooled over methods from PBE and r²SCAN to hybrids and G₀W₀, it took 0.2 eV off the gap in the median, and up to 0.6. On this structure r²SCAN's gap is 2.08 eV, and its least direct gap is 2.84 eV."]}, "run_times": {"this_calculation": ["r²SCAN single point, 3 runs (2 atoms): from 2 s (8×8×8 k-mesh) to 3 s (5×5×5 k-mesh, spin-polarised) on 4 vCPUs, summing to 7 s.", "r²SCAN relaxation, 2 runs (2 atoms): 4 s (5×5×5 k-mesh, 4 steps) and 5 s (8×8×8 k-mesh, 3 steps) on 4 vCPUs.", "HSEsol relaxation (2 atoms, 4×4×4 k-mesh, 4 steps): 15 s on 16 vCPUs (AMD EPYC).", "r²SCAN single point with band energies, 3 runs (2 atoms, 5×5×5 k-mesh): from 1 s (bands at 6 k-points) to 2 s (bands at 12 k-points) on 4 vCPUs, summing to 5 s.", "HSEsol single point with band energies (2 atoms, 5×5×5 k-mesh, bands at 1 k-point): 7 s on 16 vCPUs (AMD EPYC).", "Together these used 7.3 vCPU-minutes."]}}